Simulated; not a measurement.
{"formula": "Na2ZnGaF8", "space_group": "Cmmm", "property": "effective masses", "method": {"name": "r²SCAN without spin–orbit coupling or phonons, as the bare bands' conductivity masses, averaged over each edge's carriers at 300 K", "program": "The DFT code and BoltzTraP2 26.3.1"}, "notes": ["A carrier's mass is the harmonic mean over directions.", "The distance to the next band is the least at one k-point, among the states within 0.1 eV of the edge.", "The masses are averaged over magnetic domains.", "The moments are held in their order, which a real crystal may have lost at 300 K. Another order, even of nearly the same energy, can halve or double a heavy mass.", "Values are capped at 50 mₑ. A heavier mass is only rough, and the interpolation's noise can make it far too light.", "The remaining notes are on the crystal's structure and ground state.", "By the formula's charges, its anions' p bands have holes, which r²SCAN tends to spread too far. A real crystal would probably trap those, on single anions or between two, and so have a wider gap.", "r²SCAN can choose the wrong magnetic order, or give one to a crystal that really has none."], "caution": "Some of these results are doubtful; see the notes after them.", "values": {"electron_mass_mₑ": "over 50", "electron_masses_by_direction_mₑ": {"along a": "over 50", "along c": "over 50", "along b": "over 50"}, "electron_density_of_states_mass_mₑ": 25, "effective_density_of_conduction_states_at_300_K_per_cm3": 3.2e+21, "distance_to_the_next_conduction_band_of_its_spin_eV": "over 5", "hole_mass_mₑ": 13, "hole_masses_by_direction_mₑ": {"along b": 9.3, "along c": 14, "along a": 22}, "hole_density_of_states_mass_mₑ": 12, "effective_density_of_valence_states_at_300_K_per_cm3": 1.1e+21, "distance_to_the_next_valence_band_of_its_spin_eV": 0.0}, "structure": {"cell": {"a": 6.817, "b": 7.102, "c": 6.185}, "sites": [["Na", "4k", 0, 0, 0.2552], ["Zn", "2b", 0.5, 0, 0], ["Ga", "2c", 0.5, 0, 0.5], ["F", "4g", 0.2335, 0, 0], ["F", "4h", 0.2324, 0, 0.5], ["F", "8n", 0, 0.3229, 0.2575]], "relaxed_in": "r²SCAN", "starting_structure": "a calculated one from the Alexandria database"}, "ground_state": {"method": "r²SCAN", "program": "dft", "energy_above_hull_meV_per_atom": 50, "magnetic_order": "antiferromagnetic"}, "notes_on_the_results": {"notes": ["Electrons: 100 mₑ along a, 110 along c and 260 along b, with a harmonic mean of 130. Their density-of-states mass, with all bands and valleys, is 25.1 mₑ. At the edge's own wavevector, the next band of its spin lies 7.08 eV higher. Among the states within 0.1 eV of the edge, that vertical distance falls to about 6.31 eV.", "The gap of these bands, 0.47 eV, is well under HSE06's, 1.71, so their edges may be other states than the real ones, or have other shapes.", "The magnetic cell is twice as large as the crystal's primitive cell. That folds the bands, so the next band can be the same one, brought from another wavevector."], "on_the_method": {"known_error": "We have no test on magnets or on bands as narrow as its electrons' and holes', whose masses depend strongly on the functional, and whose real carriers often hop as small polarons."}}, "run_times": {"this_property": ["r²SCAN single point with band energies, 6 runs (24 atoms, 128 k-points, spin-polarised): from 23 s (bands at 1 k-point) to 2.0 min (bands at 320 k-points) on 16 vCPUs, summing to 5.9 min.", "BoltzTraP2, band interpolation and Boltzmann transport (24 atoms, 22 bands, 339 irreducible k-points): 9 s on 4 vCPUs (Intel Xeon).", "Together these used 95 vCPU-minutes."]}}